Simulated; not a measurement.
{"material": "amorphous Hf₀.₇In₀.₃O₁.₈₅ on GaN", "family": "amorphous insulators on GaN and silicon carbide", "design": {"channel": "GaN", "host": "Hf", "guest": "In", "share": 0.3, "nitrogen": 0}, "what": "one periodic stack of amorphous Hf₀.₇In₀.₃O₁.₈₅ and GaN(0001), with two interfaces", "formula": "Ga120Hf28In12H18N120O83", "method": "Quenched from the melt with the learned potential PET-MAD, and partly relaxed in r²SCAN with the channel's inner planes held. The barriers use this stack's line-up, HSE06 edges for the channel, and dielectric-dependent PBE0 edges for the vibrating glass. The channel is two mirrored halves, whose backs are capped with hydrogen and face each other across a gap.", "check_against_measurements": {"summary": "Barriers for holes were compared with 18 photoemission values from three groups, mostly of simple oxides on GaN. A change of insulator within one group's values was 0.63 eV off, against 1.03 eV for predicting no change, but among the metal oxides alone it was hardly better than predicting no change. Barriers for electrons failed the same check (1.6 eV off, no better than no change), and oxynitrides, the interface's own dipole and the other properties are unchecked.", "properties": {"barrier for holes": {"bar": "missed, with an error in a change of 0.63 eV, where 0.5 was allowed and predicting no change gives 1.03", "least_change_taken_as_resolved": "0.65 eV"}}, "failed": {"barrier for electrons": "an error in a change of 1.63 eV, against a bar of 0.50 and 1.60 for predicting no change"}}, "known_limit": "Against 12 measured cases on GaN and SiC, ten of this method's conduction edges were within about 0.8 eV, as often high as low. MgO's was about 3 eV too low, and that of an oxide of Al and Ti 1.5 eV too high. So a change in the barrier for electrons between insulators was no better than predicting none.", "caveats": ["By our own rule, a cell is partly crystallised if its cations' strongest Bragg peak is over half a perfect crystal's. Glassy ones have 0.15 to 0.4 of it, and some lie between.", "The hybrid's gaps of these glasses can miss those of real films by about 2 eV either way. Silica's is 9.9 eV against a measured 8.9 (Afanas'ev and Stesmans, 2000), and MgO's barriers on GaN are 2.3 eV for holes and 0.1 for electrons, against a measured 1.2 and 2.8 (Supardan and colleagues, 2019)."], "against_photoemission": "This very pair wasn't compared. In the check's HfO₂ on GaN, the barrier for holes is 0.31 eV above the median of 2 series of measurements (whose values span 1.3 eV). This design may miss by another amount.", "quench_ps": 13.8, "partly_crystallised": false, "strongest_bragg_peak_of_the_cations": 0.291, "barriers_ev": {"electrons": 0.591, "holes": 1.132}, "r2scan_gap_at_one_k_point_ev": 2.411, "largest_force_left_ev_angstrom": 0.048, "structure_from_learned_potential": {"lattice_angstrom": [[9.567, 5.524, 0.0], [-9.567, 5.524, 0.0], [0.0, 0.0, 46.66]], "sites_fractional": [["Ga", 0.9978, 0.4959, 0.6003], ["Ga", 0.1673, 0.8354, 0.5999], ["Ga", 0.0004, 0.9984, 0.6011], ["Ga", 0.1701, 0.3335, 0.6013], ["Ga", 0.3366, 0.6638, 0.5998], ["Ga", 0.3367, 0.1658, 0.6016], ["Ga", 0.5025, 0.4991, 0.6015], ["Ga", 0.6664, 0.8332, 0.6021], ["Ga", 0.4966, 0.9952, 0.5998], ["Ga", 0.6676, 0.3319, 0.6024], ["Ga", 0.8331, 0.6624, 0.6033], ["Ga", 0.8344, 0.1646, 0.6005], ["N", 0.167, 0.6653, 0.588], ["N", 0.3332, 0.9995, 0.5867], ["N", 0.1685, 0.1663, 0.588], ["N", 0.3342, 0.4969, 0.5868], ["N", 0.4994, 0.8303, 0.5866], ["N", 0.5017, 0.3322, 0.5879], ["N", 0.6698, 0.6675, 0.5886], ["N", 0.8352, 0.9989, 0.5875], ["N", 0.6665, 0.1642, 0.5878], ["N", 0.8338, 0.4987, 0.5874], ["N", 0.9978, 0.8303, 0.5879], ["N", 0.002, 0.3311, 0.5877], ["Ga", 0.1668, 0.6665, 0.5458], ["Ga", 0.3333, 0.0003, 0.5452], ["Ga", 0.1671, 0.1667, 0.546], ["Ga", 0.3336, 0.4993, 0.5454], ["Ga", 0.5002, 0.833, 0.5453], ["Ga", 0.5005, 0.3331, 0.5461], ["Ga", 0.6675, 0.6671, 0.5464], ["Ga", 0.8335, 0.9997, 0.5458], ["Ga", 0.6669, 0.167, 0.5459], ["Ga", 0.8331, 0.5002, 0.5459], ["Ga", 0.9989, 0.8325, 0.5459], ["Ga", 0.0006, 0.333, 0.5456], ["N", 0.0, 0.5, 0.5319], ["N", 0.1667, 0.8333, 0.5319], ["N", 0.0, 0.0, 0.5319], ["N", 0.1667, 0.3333, 0.5319], ["N", 0.3333, 0.6667, 0.5319], ["N", 0.3333, 0.1667, 0.5319], ["N", 0.5, 0.5, 0.5319], ["N", 0.6667, 0.8333, 0.5319], ["N", 0.5, 0.0, 0.5319], ["N", 0.6667, 0.3333, 0.5319], ["N", 0.8333, 0.6667, 0.5319], ["N", 0.8333, 0.1667, 0.5319], ["Ga", 0.0, 0.5, 0.49], ["Ga", 0.1667, 0.8333, 0.49], ["Ga", 0.0, 0.0, 0.49], ["Ga", 0.1667, 0.3333, 0.49], ["Ga", 0.3333, 0.6667, 0.49], ["Ga", 0.3333, 0.1667, 0.49], ["Ga", 0.5, 0.5, 0.49], ["Ga", 0.6667, 0.8333, 0.49], ["Ga", 0.5, 0.0, 0.49], ["Ga", 0.6667, 0.3333, 0.49], ["Ga", 0.8333, 0.6667, 0.49], ["Ga", 0.8333, 0.1667, 0.49], ["N", 0.1667, 0.6667, 0.4763], ["N", 0.3333, 1.0, 0.4763], ["N", 0.1667, 0.1667, 0.4763], ["N", 0.3333, 0.5, 0.4763], ["N", 0.5, 0.8333, 0.4763], ["N", 0.5, 0.3333, 0.4763], ["N", 0.6667, 0.6667, 0.4763], ["N", 0.8333, 1.0, 0.4763], ["N", 0.6667, 0.1667, 0.4763], ["N", 0.8333, 0.5, 0.4763], ["N", 0.0, 0.8333, 0.4763], ["N", 1.0, 0.3333, 0.4763], ["Ga", 0.1667, 0.6667, 0.4343], ["Ga", 0.3333, 1.0, 0.4343], ["Ga", 0.1667, 0.1667, 0.4343], ["Ga", 0.3333, 0.5, 0.4343], ["Ga", 0.5, 0.8333, 0.4343], ["Ga", 0.5, 0.3333, 0.4343], ["Ga", 0.6667, 0.6667, 0.4343], ["Ga", 0.8333, 1.0, 0.4343], ["Ga", 0.6667, 0.1667, 0.4343], ["Ga", 0.8333, 0.5, 0.4343], ["Ga", 0.0, 0.8333, 0.4343], ["Ga", 1.0, 0.3333, 0.4343], ["N", 0.0, 0.5, 0.4206], ["N", 0.1667, 0.8333, 0.4206], ["N", 0.0, 0.0, 0.4206], ["N", 0.1667, 0.3333, 0.4206], ["N", 0.3333, 0.6667, 0.4206], ["N", 0.3333, 0.1667, 0.4206], ["N", 0.5, 0.5, 0.4206], ["N", 0.6667, 0.8333, 0.4206], ["N", 0.5, 0.0, 0.4206], ["N", 0.6667, 0.3333, 0.4206], ["N", 0.8333, 0.6667, 0.4206], ["N", 0.8333, 0.1667, 0.4206], ["Ga", 0.0, 0.5, 0.3787], ["Ga", 0.1667, 0.8333, 0.3787], ["Ga", 0.0, 0.0, 0.3787], ["Ga", 0.1667, 0.3333, 0.3787], ["Ga", 0.3333, 0.6667, 0.3787], ["Ga", 0.3333, 0.1667, 0.3787], ["Ga", 0.5, 0.5, 0.3787], ["Ga", 0.6667, 0.8333, 0.3787], ["Ga", 0.5, 0.0, 0.3787], ["Ga", 0.6667, 0.3333, 0.3787], ["Ga", 0.8333, 0.6667, 0.3787], ["Ga", 0.8333, 0.1667, 0.3787], ["N", 0.1667, 0.6667, 0.365], ["N", 0.3333, 1.0, 0.365], ["N", 0.1667, 0.1667, 0.365], ["N", 0.3333, 0.5, 0.365], ["N", 0.5, 0.8333, 0.365], ["N", 0.5, 0.3333, 0.365], ["N", 0.6667, 0.6667, 0.365], ["N", 0.8333, 1.0, 0.365], ["N", 0.6667, 0.1667, 0.365], ["N", 0.8333, 0.5, 0.365], ["N", 0.0, 0.8333, 0.365], ["N", 1.0, 0.3333, 0.365], ["H", 0.3333, 1.0, 0.3431], ["H", 0.1667, 0.1667, 0.3431], ["H", 0.3333, 0.5, 0.3431], ["H", 0.5, 0.8333, 0.3431], ["H", 0.6667, 0.6667, 0.3431], ["H", 0.6667, 0.1667, 0.3431], ["H", 0.8333, 0.5, 0.3431], ["H", 0.0, 0.8333, 0.3431], ["H", 1.0, 0.3333, 0.3431], ["Ga", 0.9993, 0.5013, 0.0002], ["Ga", 0.1662, 0.8347, 0.9999], ["Ga", 0.9994, 0.998, 0.0004], ["Ga", 0.1687, 0.3386, 0.0022], ["Ga", 0.3342, 0.6725, 0.0012], ["Ga", 0.335, 0.17, 0.9997], ["Ga", 0.5001, 0.5023, 0.9997], ["Ga", 0.6678, 0.8355, 0.9996], ["Ga", 0.4994, 0.0024, 0.0008], ["Ga", 0.6662, 0.3361, 0.9991], ["Ga", 0.8344, 0.6671, 0.9991], ["Ga", 0.8353, 0.1695, 0.9998], ["N", 0.1655, 0.6686, 0.0139], ["N", 0.3326, 0.0024, 0.0139], ["N", 0.1664, 0.1679, 0.0133], ["N", 0.3357, 0.504, 0.0143], ["N", 0.503, 0.8373, 0.0142], ["N", 0.5004, 0.3367, 0.0137], ["N", 0.6676, 0.6679, 0.0128], ["N", 0.8341, 0.0012, 0.0137], ["N", 0.6686, 0.1704, 0.0129], ["N", 0.8315, 0.5016, 0.014], ["N", 0.9982, 0.8327, 0.0138], ["N", 0.0008, 0.3357, 0.0143], ["Ga", 0.1662, 0.6668, 0.0556], ["Ga", 0.333, 0.0001, 0.0555], ["Ga", 0.1667, 0.1664, 0.0555], ["Ga", 0.3343, 0.5007, 0.0559], ["Ga", 0.5009, 0.834, 0.0557], ["Ga", 0.5002, 0.3337, 0.0554], ["Ga", 0.6671, 0.6667, 0.0551], ["Ga", 0.8334, 0.0002, 0.0554], ["Ga", 0.6671, 0.1676, 0.0552], ["Ga", 0.8327, 0.5002, 0.0554], ["Ga", 0.9995, 0.8328, 0.0555], ["Ga", 0.9997, 0.3338, 0.0559], ["N", 0.0, 0.5, 0.0694], ["N", 0.1667, 0.8333, 0.0694], ["N", 0.0, 0.0, 0.0694], ["N", 0.1667, 0.3333, 0.0694], ["N", 0.3333, 0.6667, 0.0694], ["N", 0.3333, 0.1667, 0.0694], ["N", 0.5, 0.5, 0.0694], ["N", 0.6667, 0.8333, 0.0694], ["N", 0.5, 0.0, 0.0694], ["N", 0.6667, 0.3333, 0.0694], ["N", 0.8333, 0.6667, 0.0694], ["N", 0.8333, 0.1667, 0.0694], ["Ga", 0.0, 0.5, 0.1113], ["Ga", 0.1667, 0.8333, 0.1113], ["Ga", 0.0, 0.0, 0.1113], ["Ga", 0.1667, 0.3333, 0.1113], ["Ga", 0.3333, 0.6667, 0.1113], ["Ga", 0.3333, 0.1667, 0.1113], ["Ga", 0.5, 0.5, 0.1113], ["Ga", 0.6667, 0.8333, 0.1113], ["Ga", 0.5, 0.0, 0.1113], ["Ga", 0.6667, 0.3333, 0.1113], ["Ga", 0.8333, 0.6667, 0.1113], ["Ga", 0.8333, 0.1667, 0.1113], ["N", 0.1667, 0.6667, 0.125], ["N", 0.3333, 1.0, 0.125], ["N", 0.1667, 0.1667, 0.125], ["N", 0.3333, 0.5, 0.125], ["N", 0.5, 0.8333, 0.125], ["N", 0.5, 0.3333, 0.125], ["N", 0.6667, 0.6667, 0.125], ["N", 0.8333, 1.0, 0.125], ["N", 0.6667, 0.1667, 0.125], ["N", 0.8333, 0.5, 0.125], ["N", 0.0, 0.8333, 0.125], ["N", 1.0, 0.3333, 0.125], ["Ga", 0.1667, 0.6667, 0.167], ["Ga", 0.3333, 1.0, 0.167], ["Ga", 0.1667, 0.1667, 0.167], ["Ga", 0.3333, 0.5, 0.167], ["Ga", 0.5, 0.8333, 0.167], ["Ga", 0.5, 0.3333, 0.167], ["Ga", 0.6667, 0.6667, 0.167], ["Ga", 0.8333, 1.0, 0.167], ["Ga", 0.6667, 0.1667, 0.167], ["Ga", 0.8333, 0.5, 0.167], ["Ga", 0.0, 0.8333, 0.167], ["Ga", 1.0, 0.3333, 0.167], ["N", 0.0, 0.5, 0.1807], ["N", 0.1667, 0.8333, 0.1807], ["N", 0.0, 0.0, 0.1807], ["N", 0.1667, 0.3333, 0.1807], ["N", 0.3333, 0.6667, 0.1807], ["N", 0.3333, 0.1667, 0.1807], ["N", 0.5, 0.5, 0.1807], ["N", 0.6667, 0.8333, 0.1807], ["N", 0.5, 0.0, 0.1807], ["N", 0.6667, 0.3333, 0.1807], ["N", 0.8333, 0.6667, 0.1807], ["N", 0.8333, 0.1667, 0.1807], ["Ga", 0.0, 0.5, 0.2226], ["Ga", 0.1667, 0.8333, 0.2226], ["Ga", 0.0, 0.0, 0.2226], ["Ga", 0.1667, 0.3333, 0.2226], ["Ga", 0.3333, 0.6667, 0.2226], ["Ga", 0.3333, 0.1667, 0.2226], ["Ga", 0.5, 0.5, 0.2226], ["Ga", 0.6667, 0.8333, 0.2226], ["Ga", 0.5, 0.0, 0.2226], ["Ga", 0.6667, 0.3333, 0.2226], ["Ga", 0.8333, 0.6667, 0.2226], ["Ga", 0.8333, 0.1667, 0.2226], ["N", 0.1667, 0.6667, 0.2364], ["N", 0.3333, 1.0, 0.2364], ["N", 0.1667, 0.1667, 0.2364], ["N", 0.3333, 0.5, 0.2364], ["N", 0.5, 0.8333, 0.2364], ["N", 0.5, 0.3333, 0.2364], ["N", 0.6667, 0.6667, 0.2364], ["N", 0.8333, 1.0, 0.2364], ["N", 0.6667, 0.1667, 0.2364], ["N", 0.8333, 0.5, 0.2364], ["N", 0.0, 0.8333, 0.2364], ["N", 1.0, 0.3333, 0.2364], ["H", 0.3333, 1.0, 0.2582], ["H", 0.1667, 0.1667, 0.2582], ["H", 0.3333, 0.5, 0.2582], ["H", 0.5, 0.8333, 0.2582], ["H", 0.6667, 0.6667, 0.2582], ["H", 0.6667, 0.1667, 0.2582], ["H", 0.8333, 0.5, 0.2582], ["H", 0.0, 0.8333, 0.2582], ["H", 1.0, 0.3333, 0.2582], ["O", 0.938, 0.5361, 0.7375], ["O", 0.8516, 0.0725, 0.8517], ["O", 0.4094, 0.8817, 0.9032], ["O", 0.9591, 0.5264, 0.7967], ["O", 0.8603, 0.1665, 0.9609], ["O", 0.3416, 0.6545, 0.7401], ["Hf", 0.1717, 0.6712, 0.6596], ["O", 0.4859, 0.5873, 0.7917], ["O", 0.4891, 0.1771, 0.9097], ["O", 0.4957, 0.6905, 0.9143], ["Hf", 0.2207, 0.3589, 0.8772], ["O", 0.0439, 0.3673, 0.8567], ["Hf", 0.6688, 0.0478, 0.8215], ["O", 0.2021, 0.5081, 0.9047], ["O", 0.3572, 0.0667, 0.8523], ["Hf", 0.9609, 0.7049, 0.8162], ["Hf", 0.3633, 0.5165, 0.6667], ["O", 0.3215, 0.6433, 0.6398], ["Hf", 0.3265, 0.5244, 0.9382], ["Hf", 0.063, 0.5699, 0.8857], ["Hf", 0.0167, 0.8495, 0.9309], ["O", 0.0077, 0.1658, 0.6891], ["O", 0.8507, 0.8389, 0.9074], ["O", 0.3243, 0.1487, 0.6409], ["O", 0.7804, 0.7215, 0.8205], ["O", 0.4947, 0.946, 0.7459], ["O", 0.4873, 0.5928, 0.702], ["O", 0.1602, 0.3892, 0.8038], ["O", 0.1747, 0.7914, 0.7446], ["Hf", 0.1502, 0.6167, 0.7244], ["O", 0.6203, 0.7337, 0.8608], ["O", 0.969, 0.4885, 0.9621], ["O", 0.0153, 0.0013, 0.6409], ["O", 0.1754, 0.9868, 0.9107], ["O", 0.3282, 0.3289, 0.6869], ["O", 0.9837, 0.5973, 0.8497], ["In", 0.6773, 0.6844, 0.9318], ["O", 0.4869, 0.9866, 0.6394], ["Hf", 0.4978, 0.0587, 0.8768], ["Hf", 0.1755, 0.1558, 0.6647], ["O", 0.0069, 0.001, 0.9596], ["O", 0.6884, 0.9419, 0.6977], ["O", 0.4902, 0.9977, 0.9615], ["Hf", 0.6056, 0.1379, 0.7322], ["O", 0.0102, 0.656, 0.6875], ["In", 0.3561, 0.0006, 0.6714], ["O", 0.006, 0.0401, 0.8057], ["O", 0.6723, 0.8336, 0.9599], ["O", 0.8061, 0.1692, 0.7372], ["Hf", 0.5639, 0.5803, 0.828], ["Hf", 0.0145, 0.2109, 0.8225], ["O", 0.8846, 0.3953, 0.9021], ["Hf", 0.8371, 0.8829, 0.7851], ["In", 0.8341, 0.8696, 0.8627], ["Hf", 0.8764, 0.0301, 0.7211], ["O", 0.4887, 0.5097, 0.6399], ["O", 0.5741, 0.411, 0.8231], ["Hf", 0.8368, 0.492, 0.9358], ["O", 0.9023, 0.8484, 0.7059], ["Hf", 0.1916, 0.0329, 0.8307], ["O", 0.7367, 0.8691, 0.7482], ["O", 0.0255, 0.051, 0.7489], ["Hf", 0.4922, 0.334, 0.9319], ["In", 0.9868, 0.8302, 0.6671], ["O", 0.0193, 0.2091, 0.9017], ["Hf", 0.4383, 0.7298, 0.8738], ["In", 0.5402, 0.7906, 0.7257], ["In", 0.5273, 0.2477, 0.7975], ["In", 0.3342, 0.0023, 0.937], ["Hf", 0.2992, 0.5146, 0.7726], ["O", 0.6793, 0.2955, 0.7643], ["O", 0.1718, 0.202, 0.8487], ["O", 0.6605, 0.869, 0.6397], ["O", 0.6835, 0.3493, 0.6408], ["O", 0.0034, 0.4869, 0.6406], ["O", 0.4886, 0.5023, 0.9588], ["O", 0.8511, 0.3428, 0.6881], ["O", 0.1616, 0.8543, 0.8077], ["O", 0.512, 0.0501, 0.7998], ["O", 0.357, 0.185, 0.9605], ["Hf", 0.6607, 0.0192, 0.6609], ["O", 0.3402, 0.3641, 0.911], ["O", 0.3418, 0.3769, 0.7499], ["O", 0.4352, 0.2045, 0.7325], ["O", 0.6898, 0.8981, 0.8056], ["O", 0.8423, 0.6721, 0.9582], ["O", 0.8366, 0.1712, 0.6411], ["O", 0.0137, 0.8721, 0.8481], ["O", 0.6656, 0.5022, 0.915], ["O", 0.8537, 0.2144, 0.8014], ["O", 0.0013, 0.668, 0.9126], ["O", 0.1719, 0.3316, 0.6426], ["In", 0.328, 0.8664, 0.779], ["O", 0.684, 0.1879, 0.8555], ["Hf", 0.476, 0.4006, 0.7162], ["O", 0.8459, 0.6538, 0.6431], ["Hf", 0.0182, 0.174, 0.943], ["O", 0.2879, 0.6754, 0.7951], ["O", 0.661, 0.3573, 0.9595], ["O", 0.2415, 0.6698, 0.8605], ["O", 0.5569, 0.0959, 0.6904], ["O", 0.5232, 0.9129, 0.8518], ["Hf", 0.7965, 0.476, 0.6707], ["Hf", 0.8978, 0.3799, 0.7653], ["Hf", 0.9915, 0.3231, 0.668], ["O", 0.0995, 0.4455, 0.751], ["O", 0.3057, 0.1402, 0.7935], ["O", 0.1629, 0.5024, 0.6866], ["O", 0.1586, 0.8509, 0.9611], ["O", 0.3792, 0.5215, 0.8557], ["O", 0.3377, 0.6712, 0.9623], ["Hf", 0.8425, 0.2089, 0.883], ["O", 0.6931, 0.0628, 0.9053], ["O", 0.1845, 0.0087, 0.6885], ["In", 0.2383, 0.1542, 0.7529], ["O", 0.297, 0.7857, 0.6906], ["In", 0.9658, 0.7428, 0.7336], ["In", 0.5659, 0.9043, 0.9347], ["In", 0.1304, 0.5525, 0.8236], ["O", 0.1737, 0.3463, 0.9613], ["O", 0.1692, 0.8333, 0.6402], ["O", 0.6628, 0.4594, 0.7007], ["O", 0.9073, 0.7503, 0.775]]}, "structure_after_r2scan": {"lattice_angstrom": [[9.567, 5.524, 0.0], [-9.567, 5.524, 0.0], [0.0, 0.0, 46.66]], "sites_fractional": [["Ga", 0.9969, 0.4972, 0.6006], ["Ga", 0.1661, 0.8362, 0.6001], ["Ga", 0.9992, 0.9994, 0.6012], ["Ga", 0.1688, 0.3341, 0.6013], ["Ga", 0.3347, 0.6645, 0.5999], ["Ga", 0.3353, 0.1668, 0.6018], ["Ga", 0.5011, 0.5002, 0.6015], ["Ga", 0.665, 0.8346, 0.6021], ["Ga", 0.4955, 0.9963, 0.6], ["Ga", 0.6664, 0.333, 0.6024], ["Ga", 0.8323, 0.6636, 0.6032], ["Ga", 0.8332, 0.1657, 0.6004], ["N", 0.1657, 0.6664, 0.588], ["N", 0.332, 0.0005, 0.5868], ["N", 0.1673, 0.167, 0.588], ["N", 0.3329, 0.498, 0.5869], ["N", 0.4978, 0.8312, 0.5867], ["N", 0.5006, 0.3332, 0.588], ["N", 0.6688, 0.6687, 0.5887], ["N", 0.8341, 0.0001, 0.5875], ["N", 0.6655, 0.1653, 0.5879], ["N", 0.8329, 0.4997, 0.5875], ["N", 0.9971, 0.8315, 0.588], ["N", 0.001, 0.3325, 0.5878], ["Ga", 0.1666, 0.6667, 0.5458], ["Ga", 0.3333, 0.0005, 0.5453], ["Ga", 0.1669, 0.1668, 0.546], ["Ga", 0.3334, 0.4994, 0.5455], ["Ga", 0.5001, 0.8331, 0.5454], ["Ga", 0.5002, 0.3333, 0.5461], ["Ga", 0.6674, 0.6673, 0.5465], ["Ga", 0.8334, 0.9998, 0.5458], ["Ga", 0.6666, 0.167, 0.5459], ["Ga", 0.8329, 0.5003, 0.5459], ["Ga", 0.9988, 0.8326, 0.546], ["Ga", 0.0005, 0.3332, 0.5457], ["N", 0.0, 0.5, 0.5319], ["N", 0.1667, 0.8333, 0.5319], ["N", 0.0, 0.0, 0.5319], ["N", 0.1667, 0.3333, 0.5319], ["N", 0.3333, 0.6667, 0.5319], ["N", 0.3333, 0.1667, 0.5319], ["N", 0.5, 0.5, 0.5319], ["N", 0.6667, 0.8333, 0.5319], ["N", 0.5, 0.0, 0.5319], ["N", 0.6667, 0.3333, 0.5319], ["N", 0.8333, 0.6667, 0.5319], ["N", 0.8333, 0.1667, 0.5319], ["Ga", 0.0, 0.5, 0.49], ["Ga", 0.1667, 0.8333, 0.49], ["Ga", 0.0, 0.0, 0.49], ["Ga", 0.1667, 0.3333, 0.49], ["Ga", 0.3333, 0.6667, 0.49], ["Ga", 0.3333, 0.1667, 0.49], ["Ga", 0.5, 0.5, 0.49], ["Ga", 0.6667, 0.8333, 0.49], ["Ga", 0.5, 0.0, 0.49], ["Ga", 0.6667, 0.3333, 0.49], ["Ga", 0.8333, 0.6667, 0.49], ["Ga", 0.8333, 0.1667, 0.49], ["N", 0.1667, 0.6667, 0.4763], ["N", 0.3333, 1.0, 0.4763], ["N", 0.1667, 0.1667, 0.4763], ["N", 0.3333, 0.5, 0.4763], ["N", 0.5, 0.8333, 0.4763], ["N", 0.5, 0.3333, 0.4763], ["N", 0.6667, 0.6667, 0.4763], ["N", 0.8333, 1.0, 0.4763], ["N", 0.6667, 0.1667, 0.4763], ["N", 0.8333, 0.5, 0.4763], ["N", 0.0, 0.8333, 0.4763], ["N", 1.0, 0.3333, 0.4763], ["Ga", 0.1667, 0.6667, 0.4343], ["Ga", 0.3333, 1.0, 0.4343], ["Ga", 0.1667, 0.1667, 0.4343], ["Ga", 0.3333, 0.5, 0.4343], ["Ga", 0.5, 0.8333, 0.4343], ["Ga", 0.5, 0.3333, 0.4343], ["Ga", 0.6667, 0.6667, 0.4343], ["Ga", 0.8333, 1.0, 0.4343], ["Ga", 0.6667, 0.1667, 0.4343], ["Ga", 0.8333, 0.5, 0.4343], ["Ga", 0.0, 0.8333, 0.4343], ["Ga", 1.0, 0.3333, 0.4343], ["N", 0.0, 0.5, 0.4206], ["N", 0.1667, 0.8333, 0.4206], ["N", 0.0, 0.0, 0.4206], ["N", 0.1667, 0.3333, 0.4206], ["N", 0.3333, 0.6667, 0.4206], ["N", 0.3333, 0.1667, 0.4206], ["N", 0.5, 0.5, 0.4206], ["N", 0.6667, 0.8333, 0.4206], ["N", 0.5, 0.0, 0.4206], ["N", 0.6667, 0.3333, 0.4206], ["N", 0.8333, 0.6667, 0.4206], ["N", 0.8333, 0.1667, 0.4206], ["Ga", 0.0, 0.5, 0.3787], ["Ga", 0.1667, 0.8333, 0.3787], ["Ga", 0.0, 0.0, 0.3787], ["Ga", 0.1667, 0.3333, 0.3787], ["Ga", 0.3333, 0.6667, 0.3787], ["Ga", 0.3333, 0.1667, 0.3787], ["Ga", 0.5, 0.5, 0.3787], ["Ga", 0.6667, 0.8333, 0.3787], ["Ga", 0.5, 0.0, 0.3787], ["Ga", 0.6667, 0.3333, 0.3787], ["Ga", 0.8333, 0.6667, 0.3787], ["Ga", 0.8333, 0.1667, 0.3787], ["N", 0.1667, 0.6667, 0.365], ["N", 0.3333, 1.0, 0.365], ["N", 0.1667, 0.1667, 0.365], ["N", 0.3333, 0.5, 0.365], ["N", 0.5, 0.8333, 0.365], ["N", 0.5, 0.3333, 0.365], ["N", 0.6667, 0.6667, 0.365], ["N", 0.8333, 1.0, 0.365], ["N", 0.6667, 0.1667, 0.365], ["N", 0.8333, 0.5, 0.365], ["N", 0.0, 0.8333, 0.365], ["N", 1.0, 0.3333, 0.365], ["H", 0.3333, 1.0, 0.3431], ["H", 0.1667, 0.1667, 0.3431], ["H", 0.3333, 0.5, 0.3431], ["H", 0.5, 0.8333, 0.3431], ["H", 0.6667, 0.6667, 0.3431], ["H", 0.6667, 0.1667, 0.3431], ["H", 0.8333, 0.5, 0.3431], ["H", 0.0, 0.8333, 0.3431], ["H", 1.0, 0.3333, 0.3431], ["Ga", 0.9992, 0.4997, 0.0003], ["Ga", 0.1663, 0.8331, 0.9999], ["Ga", 0.9995, 0.9963, 0.0003], ["Ga", 0.1688, 0.337, 0.0021], ["Ga", 0.3338, 0.6705, 0.0012], ["Ga", 0.3352, 0.1679, 0.9996], ["Ga", 0.5001, 0.5004, 0.9996], ["Ga", 0.668, 0.8336, 0.9996], ["Ga", 0.4997, 0.0005, 0.0006], ["Ga", 0.6662, 0.3345, 0.9992], ["Ga", 0.8347, 0.6656, 0.999], ["Ga", 0.8358, 0.1678, 0.9999], ["N", 0.1656, 0.6673, 0.014], ["N", 0.3331, 0.0009, 0.0139], ["N", 0.1667, 0.1664, 0.0132], ["N", 0.3359, 0.5024, 0.0142], ["N", 0.5031, 0.8355, 0.014], ["N", 0.5004, 0.335, 0.0136], ["N", 0.6678, 0.6662, 0.0127], ["N", 0.8344, 0.9995, 0.0137], ["N", 0.6689, 0.1688, 0.0128], ["N", 0.8314, 0.5001, 0.014], ["N", 0.9986, 0.8315, 0.0138], ["N", 0.0011, 0.3342, 0.0144], ["Ga", 0.1662, 0.6668, 0.0556], ["Ga", 0.3332, 0.0001, 0.0555], ["Ga", 0.1668, 0.1663, 0.0554], ["Ga", 0.3342, 0.5005, 0.0559], ["Ga", 0.5008, 0.8339, 0.0557], ["Ga", 0.5003, 0.3337, 0.0553], ["Ga", 0.6671, 0.6666, 0.055], ["Ga", 0.8334, 0.9999, 0.0554], ["Ga", 0.6672, 0.1674, 0.0551], ["Ga", 0.8328, 0.5002, 0.0554], ["Ga", 0.9995, 0.8327, 0.0555], ["Ga", 0.9998, 0.3336, 0.0559], ["N", 0.0, 0.5, 0.0694], ["N", 0.1667, 0.8333, 0.0694], ["N", 0.0, 0.0, 0.0694], ["N", 0.1667, 0.3333, 0.0694], ["N", 0.3333, 0.6667, 0.0694], ["N", 0.3333, 0.1667, 0.0694], ["N", 0.5, 0.5, 0.0694], ["N", 0.6667, 0.8333, 0.0694], ["N", 0.5, 0.0, 0.0694], ["N", 0.6667, 0.3333, 0.0694], ["N", 0.8333, 0.6667, 0.0694], ["N", 0.8333, 0.1667, 0.0694], ["Ga", 0.0, 0.5, 0.1113], ["Ga", 0.1667, 0.8333, 0.1113], ["Ga", 0.0, 0.0, 0.1113], ["Ga", 0.1667, 0.3333, 0.1113], ["Ga", 0.3333, 0.6667, 0.1113], ["Ga", 0.3333, 0.1667, 0.1113], ["Ga", 0.5, 0.5, 0.1113], ["Ga", 0.6667, 0.8333, 0.1113], ["Ga", 0.5, 0.0, 0.1113], ["Ga", 0.6667, 0.3333, 0.1113], ["Ga", 0.8333, 0.6667, 0.1113], ["Ga", 0.8333, 0.1667, 0.1113], ["N", 0.1667, 0.6667, 0.125], ["N", 0.3333, 1.0, 0.125], ["N", 0.1667, 0.1667, 0.125], ["N", 0.3333, 0.5, 0.125], ["N", 0.5, 0.8333, 0.125], ["N", 0.5, 0.3333, 0.125], ["N", 0.6667, 0.6667, 0.125], ["N", 0.8333, 1.0, 0.125], ["N", 0.6667, 0.1667, 0.125], ["N", 0.8333, 0.5, 0.125], ["N", 0.0, 0.8333, 0.125], ["N", 1.0, 0.3333, 0.125], ["Ga", 0.1667, 0.6667, 0.167], ["Ga", 0.3333, 1.0, 0.167], ["Ga", 0.1667, 0.1667, 0.167], ["Ga", 0.3333, 0.5, 0.167], ["Ga", 0.5, 0.8333, 0.167], ["Ga", 0.5, 0.3333, 0.167], ["Ga", 0.6667, 0.6667, 0.167], ["Ga", 0.8333, 1.0, 0.167], ["Ga", 0.6667, 0.1667, 0.167], ["Ga", 0.8333, 0.5, 0.167], ["Ga", 0.0, 0.8333, 0.167], ["Ga", 1.0, 0.3333, 0.167], ["N", 0.0, 0.5, 0.1807], ["N", 0.1667, 0.8333, 0.1807], ["N", 0.0, 0.0, 0.1807], ["N", 0.1667, 0.3333, 0.1807], ["N", 0.3333, 0.6667, 0.1807], ["N", 0.3333, 0.1667, 0.1807], ["N", 0.5, 0.5, 0.1807], ["N", 0.6667, 0.8333, 0.1807], ["N", 0.5, 0.0, 0.1807], ["N", 0.6667, 0.3333, 0.1807], ["N", 0.8333, 0.6667, 0.1807], ["N", 0.8333, 0.1667, 0.1807], ["Ga", 0.0, 0.5, 0.2226], ["Ga", 0.1667, 0.8333, 0.2226], ["Ga", 0.0, 0.0, 0.2226], ["Ga", 0.1667, 0.3333, 0.2226], ["Ga", 0.3333, 0.6667, 0.2226], ["Ga", 0.3333, 0.1667, 0.2226], ["Ga", 0.5, 0.5, 0.2226], ["Ga", 0.6667, 0.8333, 0.2226], ["Ga", 0.5, 0.0, 0.2226], ["Ga", 0.6667, 0.3333, 0.2226], ["Ga", 0.8333, 0.6667, 0.2226], ["Ga", 0.8333, 0.1667, 0.2226], ["N", 0.1667, 0.6667, 0.2364], ["N", 0.3333, 1.0, 0.2364], ["N", 0.1667, 0.1667, 0.2364], ["N", 0.3333, 0.5, 0.2364], ["N", 0.5, 0.8333, 0.2364], ["N", 0.5, 0.3333, 0.2364], ["N", 0.6667, 0.6667, 0.2364], ["N", 0.8333, 1.0, 0.2364], ["N", 0.6667, 0.1667, 0.2364], ["N", 0.8333, 0.5, 0.2364], ["N", 0.0, 0.8333, 0.2364], ["N", 1.0, 0.3333, 0.2364], ["H", 0.3333, 1.0, 0.2582], ["H", 0.1667, 0.1667, 0.2582], ["H", 0.3333, 0.5, 0.2582], ["H", 0.5, 0.8333, 0.2582], ["H", 0.6667, 0.6667, 0.2582], ["H", 0.6667, 0.1667, 0.2582], ["H", 0.8333, 0.5, 0.2582], ["H", 0.0, 0.8333, 0.2582], ["H", 1.0, 0.3333, 0.2582], ["O", 0.9348, 0.5301, 0.7378], ["O", 0.8532, 0.0705, 0.8516], ["O", 0.4117, 0.8806, 0.9032], ["O", 0.9585, 0.5231, 0.797], ["O", 0.8624, 0.1626, 0.961], ["O", 0.3405, 0.6536, 0.7406], ["Hf", 0.1708, 0.6743, 0.6602], ["O", 0.4854, 0.5819, 0.7925], ["O", 0.4896, 0.174, 0.9092], ["O", 0.496, 0.6874, 0.9144], ["Hf", 0.2205, 0.3543, 0.8774], ["O", 0.0435, 0.3634, 0.8569], ["Hf", 0.6699, 0.0443, 0.8216], ["O", 0.2032, 0.5052, 0.9046], ["O", 0.3587, 0.065, 0.8513], ["Hf", 0.9588, 0.6994, 0.816], ["Hf", 0.3617, 0.5182, 0.6666], ["O", 0.3178, 0.6441, 0.6397], ["Hf", 0.3269, 0.5214, 0.9382], ["Hf", 0.062, 0.5652, 0.8856], ["Hf", 0.0172, 0.8446, 0.9306], ["O", 0.0053, 0.1675, 0.6891], ["O", 0.8513, 0.8344, 0.9071], ["O", 0.3217, 0.1515, 0.641], ["O", 0.7785, 0.7143, 0.8204], ["O", 0.4923, 0.9482, 0.746], ["O", 0.4864, 0.5954, 0.7017], ["O", 0.162, 0.3867, 0.8041], ["O", 0.1716, 0.786, 0.7447], ["Hf", 0.1471, 0.61, 0.7253], ["O", 0.6198, 0.7291, 0.8612], ["O", 0.9687, 0.4851, 0.9623], ["O", 0.0133, 0.0037, 0.6409], ["O", 0.1757, 0.9809, 0.9102], ["O", 0.326, 0.331, 0.687], ["O", 0.9829, 0.5947, 0.85], ["In", 0.6778, 0.6807, 0.9315], ["O", 0.486, 0.9909, 0.6395], ["Hf", 0.4976, 0.0566, 0.8761], ["Hf", 0.1736, 0.1578, 0.665], ["O", 0.008, 0.9976, 0.9595], ["O", 0.6874, 0.9451, 0.6975], ["O", 0.4906, 0.9937, 0.9614], ["Hf", 0.603, 0.1403, 0.7324], ["O", 0.008, 0.6575, 0.688], ["In", 0.3557, 0.0035, 0.672], ["O", 0.0092, 0.0384, 0.8055], ["O", 0.6717, 0.8288, 0.96], ["O", 0.8041, 0.1712, 0.7374], ["Hf", 0.5627, 0.5738, 0.8288], ["Hf", 0.0157, 0.208, 0.8224], ["O", 0.8848, 0.3908, 0.9023], ["Hf", 0.8392, 0.8818, 0.7846], ["In", 0.8333, 0.8658, 0.8624], ["Hf", 0.8753, 0.0302, 0.7212], ["O", 0.486, 0.5106, 0.6398], ["O", 0.57, 0.4027, 0.8252], ["Hf", 0.8371, 0.4874, 0.9358], ["O", 0.902, 0.8503, 0.7062], ["Hf", 0.1893, 0.0292, 0.8305], ["O", 0.7351, 0.8701, 0.7483], ["O", 0.0233, 0.0547, 0.7494], ["Hf", 0.4921, 0.3294, 0.9318], ["In", 0.9848, 0.8326, 0.6672], ["O", 0.0203, 0.2057, 0.9019], ["Hf", 0.4384, 0.7267, 0.8739], ["In", 0.5369, 0.7934, 0.7253], ["In", 0.5251, 0.2418, 0.799], ["In", 0.3347, 0.9967, 0.9366], ["Hf", 0.3004, 0.5139, 0.7732], ["O", 0.6765, 0.2943, 0.7653], ["O", 0.1718, 0.1985, 0.8487], ["O", 0.6587, 0.8727, 0.6395], ["O", 0.6811, 0.3512, 0.6408], ["O", 0.0018, 0.4894, 0.6408], ["O", 0.4885, 0.4986, 0.9588], ["O", 0.8493, 0.3429, 0.688], ["O", 0.1597, 0.8503, 0.8076], ["O", 0.5119, 0.0452, 0.8004], ["O", 0.3573, 0.1804, 0.9603], ["Hf", 0.6598, 0.0228, 0.6608], ["O", 0.3398, 0.3589, 0.911], ["O", 0.3421, 0.3776, 0.7499], ["O", 0.4349, 0.2065, 0.7317], ["O", 0.6948, 0.8966, 0.8061], ["O", 0.8424, 0.6686, 0.9582], ["O", 0.8356, 0.174, 0.6409], ["O", 0.0128, 0.8688, 0.8478], ["O", 0.6658, 0.4976, 0.9149], ["O", 0.8545, 0.2122, 0.8016], ["O", 0.0016, 0.663, 0.9129], ["O", 0.1696, 0.3323, 0.6425], ["In", 0.3247, 0.8646, 0.7791], ["O", 0.6847, 0.1849, 0.8557], ["Hf", 0.4755, 0.4035, 0.716], ["O", 0.8465, 0.6556, 0.643], ["Hf", 0.0197, 0.1703, 0.943], ["O", 0.2875, 0.6739, 0.7953], ["O", 0.6609, 0.3531, 0.9596], ["O", 0.2419, 0.6672, 0.8606], ["O", 0.5569, 0.0988, 0.6906], ["O", 0.5241, 0.9097, 0.852], ["Hf", 0.7955, 0.4771, 0.6706], ["Hf", 0.8942, 0.3739, 0.7658], ["Hf", 0.9901, 0.3246, 0.6679], ["O", 0.0983, 0.4419, 0.7518], ["O", 0.3049, 0.1355, 0.793], ["O", 0.1613, 0.5046, 0.6868], ["O", 0.1587, 0.8472, 0.9611], ["O", 0.3784, 0.5176, 0.8559], ["O", 0.3342, 0.665, 0.9624], ["Hf", 0.844, 0.2058, 0.883], ["O", 0.6973, 0.0596, 0.9053], ["O", 0.1833, 0.0113, 0.6888], ["In", 0.2382, 0.1545, 0.7527], ["O", 0.3008, 0.79, 0.6904], ["In", 0.9627, 0.7369, 0.733], ["In", 0.5696, 0.9035, 0.9345], ["In", 0.1303, 0.5497, 0.8238], ["O", 0.1745, 0.3424, 0.9613], ["O", 0.1669, 0.8344, 0.6403], ["O", 0.6635, 0.4624, 0.7009], ["O", 0.9065, 0.7476, 0.7746]]}, "definitions": "The barrier for holes is the channel's valence edge less the insulator's, and that for electrons is the insulator's conduction edge less the channel's. By our own rule, the glass's valence edge passes over one filled level for every 20 anions, which in oxides usually puts it 0.2 to 0.7 eV under the highest, and with nitrogen can put it further. Its conduction edge passes over up to as many empty levels that are spread over fewer than ten atoms.", "run_times": ["r²SCAN and HSE06 on the channel's crystal (4 atoms): 11 s on 16 vCPUs (Intel Xeon).", "melt, quench and vibrations of the glass with PET-MAD, 6 runs (114 atoms): 968 to 2,428 s each on 4 vCPUs (AMD EPYC, Intel Xeon).", "r²SCAN relaxation of the glass in the DFT code, 6 runs (114 atoms): 215 to 693 s each on 16 vCPUs (AMD EPYC, Intel Xeon).", "levels of the glass in the DFT code, once with HSE06 and twice with dielectric-dependent PBE0, 6 runs (114 atoms): 600 to 2,078 s each on 16 vCPUs (AMD EPYC, Intel Xeon).", "melt and quench of the insulator on the channel with PET-MAD, 10 runs (291 atoms): 812 to 2,088 s each on 16 vCPUs (AMD EPYC, Intel Xeon).", "r²SCAN relaxation of the stack in the DFT code, 10 runs (381 atoms): 445 to 1,617 s each on 16 vCPUs (AMD EPYC, Intel Xeon)."]}